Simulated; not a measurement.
{"formula": "Sr2Au3Ga4Si2", "space_group": "Cmmm", "property": "electric field gradients and quadrupole couplings", "method": {"name": "r²SCAN", "program": "dft", "known_error": "These runs use's own PAW data, which differ from the ground state's."}, "notes": ["The gradients are for atoms at rest. Vzz is the tensor's principal value of largest size. A coupling is the size of eQVzz/h, for the isotope's tabulated quadrupole moment Q (Stone, IAEA, INDC(NDS)-0833, 2021). A site's number counts its element's sites in the structure's order.", "Spin–orbit coupling is left out, which can move the gradients at and beside Au. In our tests it moved some heavy elements' by next to nothing, and Bi's in Bi₂Se₃ by over half."], "caution": "Some of these results are doubtful; see the notes after them.", "values": {"sites": {"Sr": {"Vzz_1e21_V_per_m2": 2.67, "asymmetry": 0.26, "isotope": "87Sr", "quadrupole_coupling_size_MHz": 19.7, "highest_NQR_line_MHz": 3.27}, "Au1": {"Vzz_1e21_V_per_m2": 8.35, "asymmetry": 0.93, "Vzz_axis": "along b", "isotope": "197Au", "quadrupole_coupling_size_MHz": 110, "highest_NQR_line_MHz": 62.6}, "Au2": {"Vzz_1e21_V_per_m2": -20.7, "asymmetry": 0.17, "Vzz_axis": "along b (towards a neighbouring Si)", "isotope": "197Au", "quadrupole_coupling_size_MHz": 273, "highest_NQR_line_MHz": 137}, "Ga1": {"Vzz_1e21_V_per_m2": 3.36, "asymmetry": 0.56, "isotope": "69Ga", "quadrupole_coupling_size_MHz": 13.9, "highest_NQR_line_MHz": 7.31}, "Ga2": {"Vzz_1e21_V_per_m2": -3.3, "asymmetry": 0.66, "isotope": "69Ga", "quadrupole_coupling_size_MHz": 13.6, "highest_NQR_line_MHz": 7.3}, "Si": {"Vzz_1e21_V_per_m2": 2.73, "asymmetry": 0.0}}}, "structure": {"cell": {"a": 4.244, "b": 24.299, "c": 4.475}, "sites": [["Sr", "4i", 0, 0.1733, 0], ["Au", "2a", 0, 0, 0], ["Au", "4j", 0, 0.3765, 0.5], ["Ga", "4i", 0, 0.4376, 0], ["Ga", "4j", 0, 0.0591, 0.5], ["Si", "4j", 0, 0.2751, 0.5]], "relaxed_in": "r²SCAN", "starting_structure": "a calculated one, made by putting other elements into a structure from the Materials Project or the Crystallography Open Database and relaxing it with the learned potential PET-OMat"}, "ground_state": {"method": "r²SCAN", "program": "dft", "energy_above_hull_meV_per_atom": 27, "magnetic_order": "none"}, "notes_on_the_results": {"notes": ["By Löwdin's projections in the DFT code, Au1's d orbitals hold 9.49 electrons, and dxy + dx²−y² − (dxz + dyz)/2 − dz² is −0.03, with z along the axis of Vzz; Au2's d orbitals hold 9.56 electrons, and dxy + dx²−y² − (dxz + dyz)/2 − dz² is +0.04, with z along the axis of Vzz. These counts move charge from anions to cations, so they compare only between sites with like neighbours, and to about 0.03 electron. A positive imbalance makes Vzz more positive, but uneven p orbitals, which aren't counted, often outweigh it.", "The gradient at Au1 and Au2 is less sure than the known error says. Those of linear gold(I) were 11 to 38% too small, and those of square-planar gold(III) up to 1.9 mm/s off, most of all where the measured one is near zero.", "At Sr, Ga1, Ga2 and Si, a coarser mesh of k-points may change the gradient by up to a quarter, or by 0.04 × 10²¹ V/m² where it is small.", "Where the asymmetry is near 1, Vzz's sign and axis say little."]}, "run_times": {"this_property": ["r²SCAN single point with electric field gradients (11 atoms, 810 k-points): 1.7 min on 4 vCPUs (Intel Xeon).", "r²SCAN single point with electric field gradients on a coarser k-mesh as a check (11 atoms, 495 k-points): 50 s on 4 vCPUs (Intel Xeon).", "r²SCAN single point (11 atoms, 495 k-points): 17 s on 16 vCPUs (AMD EPYC).", "Together these used 15 vCPU-minutes."]}}